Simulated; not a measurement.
{"formula": "RbPbBr2Cl", "space_group": "I4/mcm", "property": "Bader charges", "method": {"name": "r²SCAN+rVV10, with Bader's analysis of the density", "program": "our DFT code", "known_error": "In our tests on over 100 crystals, our DFT code's and VASP's mean charges of an element differed by 0.01 e in the median, and by about 0.3 e at most, in perchlorates, where our DFT code's match a calculation with all the electrons."}, "notes": ["A Bader charge is not an oxidation state: in a salt it's usually smaller, and in an alloy it also counts how the atoms share the space.", "Our own script averages the atoms' charges, and gives any maximum of the density on a bond between two like atoms of a non-metal or metalloid to those atoms.", "The values leave out spin–orbit coupling.", "The remaining notes are on the crystal's structure and ground state.", "Without spin–orbit coupling, the gap in r²SCAN+rVV10 of a halide of Tl or Pb is typically about 10% too narrow.", "With spin–orbit coupling a gap in r²SCAN+rVV10 is usually too narrow, so it needn't be nearer the real one than the gap without."], "values": {"mean_charges_e": {"Rb": 0.89, "Pb": 1.24, "Br": -0.69, "Cl": -0.75}, "mean_basin_volumes_Å3": {"Rb": 32.4, "Pb": 24.1, "Br": 42.5, "Cl": 39.1}}, "structure": {"cell": {"a": 8.075, "c": 11.376}, "sites": [["Rb", "4b", 0, 0.5, 0.25], ["Pb", "4c", 0, 0, 0], ["Br", "8h", 0.1758, 0.6758, 0], ["Cl", "4a", 0, 0, 0.25]], "relaxed_in": "r²SCAN+rVV10", "starting_structure": "a calculated one, made by putting other elements into a structure from the Materials Project or the Crystallography Open Database and relaxing it with the learned potential PET-OMat"}, "ground_state": {"method": "r²SCAN+rVV10", "program": "our DFT code", "energy_above_hull_meV_per_atom": 54, "magnetic_order": "none"}, "notes_on_the_results": {"notes": ["The basins leave out 3% of the cell, where the density is under 0.001 electrons per bohr³."]}, "run_times": {"this_property": ["Our DFT code, r²SCAN+rVV10 single point with Bader charges (10 atoms, 5×5×5 k-mesh): 17 s on 4 vCPUs (AMD EPYC)."]}}